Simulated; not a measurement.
{"formula": "Tl3RhPa2Se6", "space_group": "C2/m", "property": "orbital make-up of the electronic states", "method": {"name": "r²SCAN+rVV10, with Löwdin's projections of the states", "program": "our DFT code", "known_error": "In our tests on 61 crystals, our DFT code and VASP agreed within 0.05 eV on a centre and 1 point on a share nine times in ten, but another choice of orbitals often changes a share by 10 to 60% of itself, and typically moves a centre by 0.1 eV, or by 0.3 for an early metal's d and 0.7 for a metal's p."}, "notes": ["Our DFT code projects the states on free atoms' orbitals, made orthogonal by Löwdin's method, and our own script averages over energy, so counts and shares are approximate.", "A shell's centre is the mean energy of the middle 80% of its filled states, over all its element's atoms, and its marks are the means around their 10% and 90% points. Its count includes its share of the bonds, so a formally empty shell has one too.", "Energies are from the Fermi level, and states are counted down to −12 eV, or −17 for Tl 6s, Tl 6p, Pa 6d and Se 4p. A shell may have gaps between its marks, so its centre is a mean and needn't be a level. Weight in a distant band can pull a mark far out, and the centre too.", "In reality the 5f states of Pa are much changed by spin–orbit coupling and by correlation, which are left out, so their figures are only a rough guide.", "Densities of states are of both spins, and are converged to about 5%, except beside narrow peaks and in dips. Those at the Fermi level are averaged over about 0.1 eV, so beside a steep edge they take in its tail.", "The rest of the states lies in shells that aren't named, such as most elements' outer s, or in no orbital, as between the atoms. Most metals' empty p shells aren't projected on, so their neighbours' counts and shares take in part of that weight.", "The d shell of Pa is wide enough to take in part of the neighbours' states, so its weight in the filled states and at the Fermi level can be too high.", "These states are calculated without spin–orbit coupling, which would split Se 4p and Tl 6p.", "The remaining notes are on the crystal's structure and ground state.", "Few compounds of Pa have been made, so a missing competing phase is likelier than usual.", "A partly filled 5f shell has several states in r²SCAN, and a calculation can end in one that is up to 0.1 eV per atom above the lowest, with another gap and another ranking of the magnetic orders.", "r²SCAN puts the filled 5f levels of protactinium too high and the empty ones too low, which can close a gap, and then makes its magnetic order unreliable.", "r²SCAN+rVV10 can give a metal moments that are too large, or that the real one lacks, and can choose the wrong order."], "caution": "The crystal's structure or ground state is in some doubt; see the notes after the results.", "values": {"filled_shells": {"Tl 6s": {"electrons_per_atom": 1.7, "centre_eV": -5.79, "lower_mark_eV": -8.0, "upper_mark_eV": -2.2}, "Tl 6p": {"electrons_per_atom": 1.1, "centre_eV": null, "lower_mark_eV": null, "upper_mark_eV": -1.6}, "Rh 4d": {"electrons_per_atom": 8.2, "centre_eV": -2.62, "lower_mark_eV": -4.9, "upper_mark_eV": -1.3}, "Pa 6d": {"electrons_per_atom": 2.7, "centre_eV": null, "lower_mark_eV": null, "upper_mark_eV": -1.9}, "Pa 5f": {"electrons_per_atom": 1.7, "centre_eV": -1.63, "lower_mark_eV": -3.8, "upper_mark_eV": -0.1}, "Se 4p": {"electrons_per_atom": 4.3, "centre_eV": -3.44, "lower_mark_eV": -5.6, "upper_mark_eV": -1.8}}, "states_at_the_fermi_level_per_eV_per_atom": 0.38, "mean_states_per_eV_per_atom_in_ranges_from_the_fermi_level": {"−1.5 to 0 eV": 0.28, "−0.3 to 0 eV": 0.4, "0 to 0.3 eV": 0.41, "0 to 1.5 eV": 1.57}, "shares_at_the_fermi_level_percent": {"Pa 5f": 41, "Rh 4d": 17, "Tl 6p": 14, "Pa 6d": 12, "Se 4p": 11, "Tl 6s": 2, "the rest": 4}, "states_at_the_fermi_level_per_eV_per_atom_of_its_element": {"Tl 6s": 0.026, "Tl 6p": 0.21, "Rh 4d": 0.76, "Pa 6d": 0.27, "Pa 5f": 0.91, "Se 4p": 0.082}}, "structure": {"cell": {"a": 17.645, "b": 3.955, "c": 8.876, "beta": 100.77}, "sites": [["Tl", "2a", 0, 0, 0], ["Tl", "4i", 0.3417, 0, 0.9121], ["Rh", "2c", 0, 0, 0.5], ["Pa", "4i", 0.3587, 0, 0.429], ["Se", "4i", 0.1731, 0, 0.8089], ["Se", "4i", 0.1866, 0, 0.3682], ["Se", "4i", 0.4946, 0, 0.6819]], "relaxed_in": "r²SCAN+rVV10", "starting_structure": "a calculated one from the Alexandria database"}, "ground_state": {"method": "r²SCAN+rVV10", "program": "our DFT code", "energy_above_hull_meV_per_atom": 24, "magnetic_order": "ferromagnetic", "kind_of_order_is_decided_in_this_method": false}, "notes_on_the_results": {"notes": ["Part of Tl 6p lies far down, among the s bands, which pull its lower mark down to −13.3 eV, and can pull its centre too, which comes out at −5.31 eV, so neither is given as a value.", "Part of Pa 6d lies far down, among the s bands, which pull its lower mark down to −13.4 eV, and can pull its centre too, which comes out at −4.85 eV, so neither is given as a value.", "Within 1.5 eV of the Fermi level the density of states, per eV and atom and averaged over about 0.1 eV, is highest (2.45) at +1.00 eV. Unaveraged, it is under 0.002, as in a gap or a very light band, from about −0.78 to −0.48 eV.", "The remaining notes are on the crystal's structure and ground state.", "The ground state's moments on protactinium are the spins alone, without the orbital moments that spin–orbit coupling brings. The real moments on protactinium, and their order, may be quite different, or they may vanish.", "The magnetic order is undecided, since the lowest states are too close to rank with confidence.", "Spin–orbit coupling takes the ground state's density of states at the Fermi level from 0.38 to 0.47 per eV per atom."]}, "run_times": {"this_property": ["Our DFT code, r²SCAN+rVV10 single point with density of states (12 atoms, 324 k-points, 2,312-point k-mesh for the density of states, spin-polarised): 7.7 min on 16 vCPUs (Intel Xeon)."]}}